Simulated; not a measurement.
{"formula": "HoNi4P2", "space_group": "P4_2/mnm", "property": "phonon spectrum", "method": {"name": "harmonic phonons by finite displacements in r²SCAN", "program": "Our DFT code for the forces and phonopy 4.13 for the interpolation, with our own scripts for the force constants and sums", "known_error": "In our tests on crystals that r²SCAN makes metals without moments, the entropy at 298 K was typically 2% from the measured one and at worst 13% too low (13 crystals), the highest optical frequency at Γ, without any longitudinal shift, typically 4% and at worst 14% (14), and the zone's boundary wasn't tested."}, "notes": ["The force constants are from frozen waves at 7 distinct wavevectors, on a superlattice that is at least 14 Å across.", "The electrons are smeared by 0.15 eV, which weakens any anomaly that comes from the Fermi surface.", "The sums over the modes are given whether or not the crystal survives to each temperature, and leave out anharmonicity, thermal expansion and the electrons' part.", "The sums also lack the part of the 4f electrons that are held in the core.", "The k-points can move a metal's low modes far: in our tests a denser mesh raised one by half in one metal, and made a large imaginary one real in another.", "An instability that the Fermi surface causes between the calculated wavevectors could be missed, as could a weak one to a uniform strain.", "The Debye temperature is that of a Debye spectrum with the same mean frequency, and can lie far from the usual one, which rests on the sound waves.", "The dispersion's lines are in the reciprocal axes of the conventional cell, and run from Γ up to the wave that doubles the primitive cell. A point with * is interpolated, which is least sure for the lowest branches, and can make a real mode imaginary.", "Our tests of these vibrations against measurement had no crystal with a partly filled 4f shell in the core.", "The remaining notes are on the crystal's structure and ground state.", "Ho is calculated as trivalent, with its 4f electrons held in the core, so their moment and levels are left out. Its PAW file is pslibrary's, regenerated with an added f projector that was set by agreement with VASP."], "structure": {"cell": {"a": 7.04, "c": 3.561}, "sites": [["Ho", "2a", 0, 0, 0], ["Ni", "8i", 0.164, 0.5838, 0], ["P", "4f", 0.2794, 0.2794, 0]], "relaxed_in": "r²SCAN", "starting_structure": "a calculated one from the Materials Project"}, "values": {"has_imaginary_modes": false, "highest_frequency_cm-1": 389, "optical_frequencies_at_gamma_cm-1": [103, 117, 120, 120, 130, 130, 130, 134, 136, 142, 159, 159, 159, 169, 169, 175, 182, 182, 191, 191, 191, 204, 209, 234, 234, 260, 262, 320, 328, 328, 329, 329, 329, 348, 348, 352, 355, 355, 365], "frequencies_at_zone_boundary_cm-1": {"X": [74, 74, 77, 77, 108, 108, 122, 122, 124, 124, 133, 133, 148, 148, 167, 167, 170, 170, 173, 173, 182, 182, 191, 191, 204, 204, 244, 244, 254, 254, 327, 327, 330, 330, 330, 330, 345, 345, 352, 352, 359, 359], "M": [78, 78, 92, 92, 95, 95, 104, 104, 122, 122, 156, 156, 163, 163, 168, 168, 172, 172, 176, 176, 181, 181, 185, 185, 202, 202, 232, 232, 257, 257, 327, 327, 330, 330, 330, 330, 346, 346, 355, 355, 355, 355], "R": [109, 109, 112, 112, 126, 126, 135, 135, 139, 139, 145, 145, 151, 151, 165, 165, 166, 166, 187, 187, 188, 188, 200, 200, 211, 211, 236, 236, 249, 249, 314, 314, 330, 330, 334, 334, 336, 336, 386, 386, 387, 387], "Z": [111, 111, 116, 116, 125, 125, 130, 130, 139, 139, 150, 150, 162, 162, 171, 171, 173, 173, 174, 174, 186, 186, 198, 198, 216, 216, 222, 222, 258, 258, 325, 325, 328, 328, 331, 331, 333, 333, 382, 382, 389, 389], "A": [113, 113, 116, 116, 124, 124, 129, 129, 138, 138, 146, 146, 147, 147, 155, 155, 176, 176, 182, 182, 190, 190, 201, 201, 225, 225, 236, 236, 237, 237, 322, 322, 327, 327, 333, 333, 336, 336, 386, 386, 388, 388]}, "dispersion_cm-1": {"(ζ, 0, 0)": {"ζ = 0": [0, 0, 0, 103, 117, 120, 120, 130, 130, 130, 134, 136, 142, 159, 159, 159, 169, 169, 175, 182, 182, 191, 191, 191, 204, 209, 234, 234, 260, 262, 320, 328, 328, 329, 329, 329, 348, 348, 352, 355, 355, 365], "ζ = 1/4*": [39, 40, 64, 97, 107, 116, 118, 123, 126, 129, 130, 144, 144, 161, 161, 163, 164, 175, 175, 175, 180, 187, 190, 197, 197, 208, 236, 241, 256, 260, 323, 327, 328, 329, 330, 331, 346, 347, 352, 354, 356, 363], "ζ = 1/2": [74, 74, 77, 77, 108, 108, 122, 122, 124, 124, 133, 133, 148, 148, 167, 167, 170, 170, 173, 173, 182, 182, 191, 191, 204, 204, 244, 244, 254, 254, 327, 327, 330, 330, 330, 330, 345, 345, 352, 352, 359, 359]}, "(ζ, ζ, 0)": {"ζ = 0": [0, 0, 0, 103, 117, 120, 120, 130, 130, 130, 134, 136, 142, 159, 159, 159, 169, 169, 175, 182, 182, 191, 191, 191, 204, 209, 234, 234, 260, 262, 320, 328, 328, 329, 329, 329, 348, 348, 352, 355, 355, 365], "ζ = 1/4*": [45, 55, 92, 99, 102, 106, 110, 114, 126, 126, 130, 148, 151, 164, 165, 166, 168, 171, 173, 174, 179, 186, 187, 196, 199, 207, 232, 248, 250, 260, 324, 328, 328, 329, 331, 331, 344, 347, 352, 355, 355, 362], "ζ = 1/2": [78, 78, 92, 92, 95, 95, 104, 104, 122, 122, 156, 156, 163, 163, 168, 168, 172, 172, 176, 176, 181, 181, 185, 185, 202, 202, 232, 232, 257, 257, 327, 327, 330, 330, 330, 330, 346, 346, 355, 355, 355, 355]}, "(0, 0, ζ)": {"ζ = 0": [0, 0, 0, 103, 117, 120, 120, 130, 130, 130, 134, 136, 142, 159, 159, 159, 169, 169, 175, 182, 182, 191, 191, 191, 204, 209, 234, 234, 260, 262, 320, 328, 328, 329, 329, 329, 348, 348, 352, 355, 355, 365], "ζ = 1/4*": [77, 77, 116, 116, 116, 116, 119, 129, 129, 135, 139, 148, 150, 150, 155, 157, 172, 172, 180, 180, 181, 188, 202, 205, 205, 212, 226, 226, 256, 260, 323, 326, 329, 329, 331, 331, 340, 340, 368, 372, 372, 376], "ζ = 1/2": [111, 111, 116, 116, 125, 125, 130, 130, 139, 139, 150, 150, 162, 162, 171, 171, 173, 173, 174, 174, 186, 186, 198, 198, 216, 216, 222, 222, 258, 258, 325, 325, 328, 328, 331, 331, 333, 333, 382, 382, 389, 389]}}, "density_of_states": {"bin_width_cm-1": 20, "percent_of_modes": [0, 0, 1, 1, 3, 9, 10, 11, 11, 10, 5, 4, 6, 0, 0, 1, 16, 4, 5, 3]}, "mean_frequency_cm-1": 215, "mean_frequency_by_element_cm-1": {"Ho": 123, "Ni": 187, "P": 316}, "debye_temperature_of_the_mean_frequency_K": 412, "widest_gap_cm-1": 52, "branch_groups": [{"branches": 30, "range_cm-1": [0, 262], "kinetic_energy_percent": {"Ni": 74, "Ho": 19}}, {"branches": 12, "range_cm-1": [314, 389], "kinetic_energy_percent": {"P": 84, "Ni": 14}}], "zero_point_energy_meV_per_atom": 39.9, "vibrational_free_energy_meV_per_atom": {"50 K": 40, "100 K": 37, "200 K": 23, "298 K": -1, "600 K": -116, "1000 K": -327}, "vibrational_entropy_J_per_K_mol_atoms": {"50 K": 1.7, "100 K": 7.5, "200 K": 19.1, "298 K": 27.7, "600 K": 44.2, "1000 K": 56.8}, "isochoric_heat_capacity_J_per_K_mol_atoms": {"50 K": 4.5, "100 K": 12.7, "200 K": 20.2, "298 K": 22.6, "600 K": 24.3, "1000 K": 24.7}, "isochoric_specific_heat_at_298_K_J_per_g_K": 0.342, "mean_on_site_force_constant_N_per_m": {"Ho": 167, "Ni": 133, "P": 192}, "rms_displacement_along_one_axis_at_298_K_Å": {"Ho": 0.063, "Ni": 0.073, "P": 0.066}, "rms_displacement_along_one_axis_at_0_K_Å": {"Ho": 0.03, "Ni": 0.041, "P": 0.044}, "rms_displacement_by_axis_at_298_K_Å": {"Ho": {"c": 0.062, "perpendicular to c": 0.064}, "Ni": {"c": 0.072, "perpendicular to c": 0.073}, "P": {"c": 0.061, "perpendicular to c": 0.068}}}, "ground_state": {"method": "r²SCAN", "program": "our DFT code", "energy_above_hull_meV_per_atom": 3, "magnetic_order_without_4f_moments": "none"}, "notes_on_the_results": {"notes": ["The zone's boundary is listed only where a wave doubles the cell. The softest mode there has 46% of its kinetic energy on Ho and 44% on Ni, and moves the atoms mostly along c. Ho moves furthest."]}, "run_times": {"this_property": ["Our DFT code, r²SCAN single point (14 atoms, 512 k-points): 45 s on 4 vCPUs (Intel Xeon).", "Our DFT code, r²SCAN single point, 43 runs: from 46 s (14 atoms, 512 k-points) to 13 min (56 atoms, 128 k-points) on 16 vCPUs, summing to 3.3 h.", "phonopy, phonon spectrum and thermal properties from given force constants (14 atoms): 2 s on 4 vCPUs (AMD EPYC).", "phonopy, phonon density of states from given force constants (14 atoms): 2 s on 4 vCPUs (AMD EPYC).", "phonopy, phonon dispersion from given force constants (14 atoms): 2 s on 4 vCPUs (AMD EPYC).", "Together these used 53 vCPU-hours."]}}